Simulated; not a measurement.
{"formula": "PdPt4Te8", "space_group": "R-3m", "property": "band gap", "method": {"name": "HSE06, without phonons or spin–orbit coupling, but for the values that name the coupling", "program": "dft", "known_error": "In our tests HSE06 closed several narrow gaps, of up to 0.3 eV, and an optical one of 0.75 eV. A zero can also be false where the real crystal has a lower symmetry."}, "notes": ["The calculation keeps the crystal's symmetry, so it could miss a gap that needs orbitals or charges to order, or atoms to pair."], "values": {"band_gap_eV": 0.0, "band_gap_with_spin_orbit_eV": 0.0}, "structure": {"cell": {"a": 7.933, "c": 18.644}, "sites": [["Pd", "3a", 0, 0, 0], ["Pt", "3b", 0, 0, 0.5], ["Pt", "9d", 0.5, 0, 0.5], ["Te", "6c", 0, 0, 0.2428], ["Te", "18h", 0.1629, 0.8371, 0.0899]], "relaxed_in": "r²SCAN+rVV10", "starting_structure": "a calculated one from the Alexandria database"}, "ground_state": {"method": "r²SCAN+rVV10", "program": "dft", "energy_above_hull_meV_per_atom": 71, "band_gap_eV": 0.0, "band_gap_with_spin_orbit_eV": 0.0, "magnetic_order": "none"}, "notes_on_the_results": {"notes": ["When HSE06 is made self-consistent with spin–orbit coupling, there is still no gap."]}, "run_times": {"this_property": ["HSE06 single point with band energies (13 atoms, 50 k-points, bands at 6 k-points): 31 s on 16 vCPUs (AMD EPYC).", "HSE06 single point (13 atoms, 50 k-points): 30 s on 16 vCPUs (Intel Xeon).", "r²SCAN+SOC single point with band energies (13 atoms, 108 k-points, with a search for the band edges over many further k-points): 35 s on 16 vCPUs (Intel Xeon).", "HSE06+SOC single point with band energies (13 atoms, 50 k-points, bands at 3 k-points): 14 min on 16 vCPUs (Intel Xeon).", "r²SCAN single point (13 atoms, 3×3×3 k-mesh): 6 s on 4 vCPUs (Intel Xeon).", "r²SCAN single point (13 atoms, 7×7×7 k-mesh): 8 s on 16 vCPUs (AMD EPYC).", "r²SCAN single point with band energies (13 atoms, 5×5×5 k-mesh, bands at 91 k-points): 10 s on 16 vCPUs (AMD EPYC).", "Together these used 4.3 vCPU-hours."]}}